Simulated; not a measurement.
{"series": "Capture at the levels of In_Hf–Ti_Hf in monoclinic HfO₂", "what_changes": "the charge", "about": "These values are gathered from the members' own records, and the series may have further members that aren't given here. A pair of members is compared in the methods that have both. The methods disagree on it if two put it in opposite orders, each by more than any stated margin, and it's otherwise too close to tell if one is within that margin. Signs are counted likewise. A percentage is null where the mean size is within the margin. Agreement between methods doesn't show that they're right.", "quantities": [{"quantity": "the level above the valence band, in eV", "methods_and_checks": ["DFT, in supercells of 120 to 224 sites, with the screened hybrid HSE06, r²SCAN with 1/ε∞ of exact exchange (DD-r²SCAN), the middle-range hybrid HISS and plain r²SCAN. Each has its own band edges and its own curves, along the line between the two charges' minima. A small v is a vacancy. HSE06's levels passed their lab check, missing 55 measured ones, mostly in Si, Ge and GaN, by 0.13 eV on average (10% of the gap), while HISS's and r²SCAN's failed it. HSE06's differences within a host missed by 0.14 eV, nearly their own mean size, its only three in oxides were about 0.4 eV too shallow, and no gate oxide or silicon nitride was checked."], "members": [{"member": "(+1/0)", "note": "Its own record has further notes. The search for starts, in HSE06 or r²SCAN, met a state well under its own lowest In_Hf–Ti_Hf(+1), at this charge or another, in which the host had rearranged further or another defect had formed. That state wasn't taken as a start. The search for starts, in HSE06 or r²SCAN, met a state well under its own lowest In_Hf–Ti_Hf(0), at this charge or another, in which the host had rearranged further or another defect had formed. That state wasn't taken as a start.", "HSE06": 0.42, "DD-r²SCAN": 0.9, "HISS": 0.94}, {"member": "(-1/-2)", "note": "Its own record has further notes.", "HSE06": 4.06, "DD-r²SCAN": 4.38, "HISS": 4.26, "r²SCAN": 3.62}, {"member": "(-2/-3)", "note": "Its own record has further notes. It's outside the gap in r²SCAN.", "HSE06": 5.47, "DD-r²SCAN": 5.83, "HISS": 6.03, "r²SCAN": 4.6}], "agreement": {"margin": 0.03, "all methods": {"on_each_member's_sign": {"disagree": 0}, "on_each_pair's_order": {"disagree": 0}}, "DD-r²SCAN against HSE06": {"on_each_member's_sign": {"disagree": 0}, "on_each_pair's_order": {"disagree": 0}, "mean_difference": 0.387, "mean_absolute_difference_as_percent_of_the_mean_size": 11.7, "mean_absolute_difference_in_changes_between_members_as_percent_of_their_mean_size": 3.2}, "HISS against HSE06": {"on_each_member's_sign": {"disagree": 0}, "on_each_pair's_order": {"disagree": 0}, "mean_difference": 0.427, "mean_absolute_difference_as_percent_of_the_mean_size": 12.9, "mean_absolute_difference_in_changes_between_members_as_percent_of_their_mean_size": 7.1}, "r²SCAN against HSE06": {"on_each_member's_sign": {"disagree": 0}, "on_each_pair's_order": {"disagree": 0}, "mean_difference": -0.655, "mean_absolute_difference_as_percent_of_the_mean_size": 13.7, "mean_absolute_difference_in_changes_between_members_as_percent_of_their_mean_size": 30.5}}}, {"quantity": "the mean of the two charges' relaxation energies, in eV", "methods_and_checks": ["DFT, in supercells of 120 to 224 sites, with the screened hybrid HSE06, r²SCAN with 1/ε∞ of exact exchange (DD-r²SCAN), the middle-range hybrid HISS and plain r²SCAN. Each has its own band edges and its own curves, along the line between the two charges' minima. A small v is a vacancy. These missed their lab check: 20 in HSE06, mostly in GaN, were too large by 0.17 eV on average (53% of their mean), as an offset and not a factor, though changes within a host were good to 28%."], "members": [{"member": "(+1/0)", "note": "Its own record has further notes. HSE06's, DD-r²SCAN's and HISS's rest on an extended curve.", "HSE06": 1.26, "DD-r²SCAN": 1.27, "HISS": 1.41}, {"member": "(-1/-2)", "note": "Its own record has further notes.", "HSE06": 1.03, "DD-r²SCAN": 1.07, "HISS": 1.15, "r²SCAN": 0.88}, {"member": "(-2/-3)", "note": "Its own record has further notes. r²SCAN's rests on an extended curve.", "HSE06": 0.87, "DD-r²SCAN": 0.94, "HISS": 1.02, "r²SCAN": 0.67}], "agreement": {"margin": 0.03, "all methods": {"on_each_member's_sign": {"disagree": 0}, "on_each_pair's_order": {"disagree": 0}}, "DD-r²SCAN against HSE06": {"on_each_member's_sign": {"disagree": 0}, "on_each_pair's_order": {"disagree": 0}, "mean_difference": 0.04, "mean_absolute_difference_as_percent_of_the_mean_size": 3.8, "mean_absolute_difference_in_changes_between_members_as_percent_of_their_mean_size": 15.4}, "HISS against HSE06": {"on_each_member's_sign": {"disagree": 0}, "on_each_pair's_order": {"disagree": 0}, "mean_difference": 0.14, "mean_absolute_difference_as_percent_of_the_mean_size": 13.3, "mean_absolute_difference_in_changes_between_members_as_percent_of_their_mean_size": 7.7}, "r²SCAN against HSE06": {"on_each_member's_sign": {"disagree": 0}, "on_each_pair's_order": {"disagree": 0}, "mean_difference": -0.175, "mean_absolute_difference_as_percent_of_the_mean_size": 18.4, "mean_absolute_difference_in_changes_between_members_as_percent_of_their_mean_size": 31.2}}}, {"quantity": "the classical barrier to capturing an electron, in eV, where the level is in the gap and the curves give one under 2.5", "methods_and_checks": ["DFT, in supercells of 120 to 224 sites, with the screened hybrid HSE06, r²SCAN with 1/ε∞ of exact exchange (DD-r²SCAN), the middle-range hybrid HISS and plain r²SCAN. Each has its own band edges and its own curves, along the line between the two charges' minima. A small v is a vacancy. These missed their lab check: half of 16 in HSE06 were 0.12 to 2.3 eV where the measured activation energy is under 0.09, so a high one doesn't show that the real capture is slow."], "members": [{"member": "(+1/0)", "note": "Its own record has further notes. HSE06's is over 2.5."}, {"member": "(-1/-2)", "note": "Its own record has further notes. DD-r²SCAN's and r²SCAN's rest on an extended curve.", "HSE06": 0.09, "r²SCAN": 0.0}, {"member": "(-2/-3)", "note": "Its own record has further notes.", "DD-r²SCAN": 0.01, "HISS": 0.05}]}, {"quantity": "the classical barrier to capturing a hole, in eV, where the level is in the gap and the curves give one under 2.5", "methods_and_checks": ["DFT, in supercells of 120 to 224 sites, with the screened hybrid HSE06, r²SCAN with 1/ε∞ of exact exchange (DD-r²SCAN), the middle-range hybrid HISS and plain r²SCAN. Each has its own band edges and its own curves, along the line between the two charges' minima. A small v is a vacancy. These missed their lab check: half of 16 in HSE06 were 0.12 to 2.3 eV where the measured activation energy is under 0.09, so a high one doesn't show that the real capture is slow."], "members": [{"member": "(+1/0)", "note": "Its own record has further notes. HSE06's, DD-r²SCAN's and HISS's rest on an extended curve.", "DD-r²SCAN": 0.02, "HISS": 0.04}, {"member": "(-1/-2)", "note": "Its own record has further notes. HSE06's is over 2.5."}, {"member": "(-2/-3)", "note": "Its own record has further notes. HSE06's is over 2.5."}]}]}